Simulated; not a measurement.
{"formula": "Y2FeSn4", "space_group": "Amm2", "property": "altermagnetism and spin splitting", "method": {"name": "r²SCAN", "program": "dft", "known_error": "Its classing of a given order agreed with a second analysis for all 137 antiferromagnets in our tests, so it is as sure as the calculated order and structure."}, "notes": ["In the calculated order, spins are opposed in half of the Fe–Fe pairs at 4.50 Å and in all at 6.36 Å. The real crystal's pattern can be another.", "The values leave out spin–orbit coupling.", "The remaining notes are on the crystal's structure and ground state.", "r²SCAN puts the magnetic metals Cr, Fe and Co too low in energy beside many of their compounds, so one that has been made can seem unstable, most of all where that element is among its competing phases.", "r²SCAN can give a metal moments that are too large, or that the real one lacks, and can choose the wrong order."], "caution": "The crystal's structure or ground state is in some doubt; see the notes after the results.", "structure": {"cell": {"a": 4.497, "b": 4.501, "c": 16.914}, "sites": [["Y", "2a", 0, 0, 0], ["Y", "2b", 0.5, 0, 0.2088], ["Fe", "2a", 0, 0, 0.7973], ["Sn", "2a", 0, 0, 0.3649], ["Sn", "2a", 0, 0, 0.6499], ["Sn", "2b", 0.5, 0, 0.5358], ["Sn", "2b", 0.5, 0, 0.8623]], "relaxed_in": "r²SCAN", "starting_structure": "a guess, made by putting other elements into a known structure and scaling its cell"}, "values": {"is_altermagnet": false, "largest_spin_moment_within_a_sphere_μB": 2.33}, "ground_state": {"method": "r²SCAN", "program": "dft", "energy_above_hull_meV_per_atom": 116, "magnetic_order": "antiferromagnetic"}, "notes_on_the_results": {"notes": ["It isn't an altermagnet, since a translation takes one spin's atoms to the other's, which makes the two spins' bands the same at every k-point. None of the orders that were searched is one.", "The remaining notes are on the crystal's structure and ground state.", "In its magnetic order, a distortion shifts atoms by up to 0.03 Å, which is averaged out in the structure that is given."]}}